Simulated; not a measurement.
{"formula": "CaMgSi", "space_group": "Pnma", "property": "relaxed structure and ground state", "method": {"name": "SCAN", "program": "VASP 6.6.1", "in_general": "The crystal is relaxed with density functional theory in VASP, a plane-wave PAW code, using SCAN, a meta-GGA functional, with spin. DFT starts from a learned potential's guess (PET-MAD or PET-OMat) where that lies near the starting structure, and from the starting structure too where the guess goes far. A few collinear magnetic orders are tried wherever a moment survives, and the relaxation keeps the starting symmetry unless such an order lowers it. All this is at 0 K, for perfectly ordered crystals, without zero-point energy, spin–orbit coupling, a Hubbard U or long-range dispersion forces. VASP gives the energies, forces and stresses, and our own optimiser moves the atoms and the cell, with the stress corrected for the finite cutoff."}, "structure": {"cell": {"a": 7.452, "b": 4.409, "c": 8.236}, "sites": [["Ca", "4c", 0.0186, 0.25, 0.1811], ["Mg", "4c", 0.1437, 0.25, 0.5638], ["Si", "4c", 0.2716, 0.25, 0.8855]], "relaxed_in": "SCAN", "starting_structure": "a measured one from the Crystallography Open Database", "before_relaxation": {"space_group": "Pnma", "cell": {"a": 7.475, "b": 4.427, "c": 8.315}, "sites": [["Ca", "4c", 0.0194, 0.25, 0.1808], ["Mg", "4c", 0.1442, 0.25, 0.5638], ["Si", "4c", 0.2707, 0.25, 0.8856]]}}, "values": {"volume_Å3_per_atom": 22.55, "density_g_per_cm3": 2.27, "formation_energy_eV_per_atom": -0.488, "band_gap_eV": 0.13, "least_direct_gap_eV": 0.15, "magnetic_order": "none"}, "measured": ["Measured at an unlisted temperature: a = 7.475 Å, b = 4.427 Å and c = 8.315 Å (Whalen et al., Chemistry of Materials, 2010; COD 4000954). The relaxed volume is 1.7% smaller. In the measured cell, the relaxed fractional coordinates put every atom within 0.01 Å of its measured place."], "notes_on_the_results": {"notes": ["Relaxed CaMgSi: space group Pnma, 12 atoms in the primitive cell, 22.55 Å³ per atom, 2.27 g/cm³", "Neighbours: Ca has 5 Si (1 at 3.08, 2 at 3.14 and 2 at 3.18 Å), 6 Mg at 3.28 to 3.48 Å and 2 Ca at 3.72 Å. Mg has 4 Si (2 at 2.72, 1 at 2.80 and 1 at 2.82 Å), 2 Mg at 3.25 Å and 6 Ca at 3.28 to 3.48 Å. Si has 4 Mg (2 at 2.72, 1 at 2.80 and 1 at 2.82 Å) and 5 Ca (1 at 3.08, 2 at 3.14 and 2 at 3.18 Å).", "Formation energy: −0.488 eV per atom, from fcc Ca (space group Fm-3m), hcp Mg (space group P6_3/mmc) and Si (space group Fd-3m).", "Magnetism: no moments survive from a start with parallel spins.", "Band gap (SCAN): 0.13 eV, indirect, from Γ to the zone-boundary point k = (0, 0.5, 0.5). The least direct gap is 0.15 eV, at Γ. Here k is in the reciprocal axes of the conventional cell."]}, "run_times": {"this_calculation": ["VASP, SCAN single point, 2 runs (12 atoms): 3.0 min (24 k-points, spin-polarised, light settings) and 3.0 min (72 k-points) on 4 vCPUs (AMD EPYC).", "The learned potential PET-OMat, finite-difference Hessian to precondition DFT's relaxation (12 atoms): 9 s on 4 vCPUs (Intel Xeon).", "VASP, SCAN relaxation (12 atoms, 72 k-points, 3 steps): 3.5 min on 16 vCPUs (Intel Xeon).", "VASP, SCAN single point with band energies (12 atoms, 72 k-points, bands at 156 k-points): 13 min on 16 vCPUs (AMD EPYC).", "Together these used 4.8 vCPU-hours."]}}